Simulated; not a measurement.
{"formula": "BaPd4As3", "space_group": "P4/mmm", "property": "plasma frequency and Fermi velocity", "method": {"name": "r²SCAN", "program": "The DFT code and BoltzTraP2 26.3.1", "known_error": "In our tests on 28 metals, its plasma frequencies missed the measured ones by 13% in the median and were mostly too high, most of all in the magnets Fe and FeSn, at 1.7 and 2.6 times the measured."}, "notes": ["BoltzTraP2 interpolated the bands from 312 irreducible k-points. The sums over the Fermi surface are at 300 K, without spin–orbit coupling. The plasma frequency is Drude's, unscreened. All electrons are taken to have one mean free path λ, which isn't calculated. Correlations that make electrons heavier are left out."], "values": {"plasma_frequency_eV": 4.2, "rms_fermi_velocity_1e5_m_per_s": 5.12, "resistivity_times_mean_free_path_1e-16_ohm_m2": 14.7, "lowest_plasma_frequency_eV": 1.83, "highest_plasma_frequency_eV": 4.98, "resistivity_times_mean_free_path_along_best_axis_1e-16_ohm_m2": 10.6, "resistivity_times_mean_free_path_along_worst_axis_1e-16_ohm_m2": 67.7}, "structure": {"cell": {"a": 4.192, "c": 9.336}, "sites": [["Ba", "1a", 0, 0, 0], ["Pd", "4i", 0, 0.5, 0.3429], ["As", "1b", 0, 0, 0.5], ["As", "2h", 0.5, 0.5, 0.1961]], "relaxed_in": "r²SCAN", "starting_structure": "a calculated one from the Alexandria database"}, "ground_state": {"method": "r²SCAN", "program": "dft", "energy_above_hull_meV_per_atom": 67, "magnetic_order": "none"}, "notes_on_the_results": {"notes": ["The plasma frequency is 4.98 eV in the ab plane and 1.83 along c, with a root mean square of 4.20. On their own k-mesh, these sums have 0.53 states per eV and atom at the Fermi level.", "The resistivity times λ is 10.6 × 10⁻¹⁶ Ω m² in the ab plane and 67.7 along c, with a harmonic mean of 14.7."]}, "run_times": {"this_property": ["r²SCAN single point with band energies, 2 runs (8 atoms, 294 k-points): 12 s (bands at 56 k-points) and 13 s (bands at 126 k-points) on 4 vCPUs (AMD EPYC).", "r²SCAN single point with band energies, 3 runs (8 atoms, 294 k-points): from 10 s (bands at 320 k-points) to 17 s (bands at 312 k-points) on 16 vCPUs, summing to 37 s.", "BoltzTraP2, band interpolation and Boltzmann transport, 3 runs (8 atoms, 6 bands): from 3 s (126 irreducible k-points) to 4 s (312 irreducible k-points) on 4 vCPUs (AMD EPYC), summing to 11 s.", "Together these used 12 vCPU-minutes."]}}